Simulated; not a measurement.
{"formula": "MnCr3Se8", "space_group": "R-3m", "property": "magnetic moments under pressure", "method": {"name": "r²SCAN+rVV10, from cells of slightly less and more volume with the shape and atoms relaxed, at 0 K", "program": "dft", "known_error": "In our tests of r²SCAN on three strongly magnetic metals, the net moment's fall with pressure was within 12% of the measured one in two of them, but three times too small in YFe₂, and in 29 crystals whose d ln m/d ln V was 1 or more, another meta-GGA found no magnetic order in half, and typically differed by a factor of two in the rest."}, "notes": ["Its molecules, chains or layers are only weakly bound to one another, so the modulus, and any slope per GPa, is rough.", "The remaining notes are on the crystal's structure and ground state.", "Without a U, r²SCAN+rVV10 can turn an insulating sulfide or selenide with moments into a metal, as r²SCAN did GaV₄S₈ in our tests, though most such metals had no gap in HSE06 either.", "r²SCAN+rVV10 can give a metal moments that are too large, or that the real one lacks, and can choose the wrong order."], "values": {"log_moment_slope_with_log_volume": 0.39, "hydrostatic_bulk_modulus_GPa": 40.1}, "structure": {"cell": {"a": 6.996, "c": 17.805}, "sites": [["Mn", "3a", 0, 0, 0], ["Cr", "9e", 0.5, 0, 0], ["Se", "6c", 0, 0, 0.2517], ["Se", "18h", 0.1655, 0.8345, 0.0812]], "relaxed_in": "r²SCAN+rVV10", "starting_structure": "a calculated one from the Alexandria database"}, "ground_state": {"method": "r²SCAN+rVV10", "program": "dft", "energy_above_hull_meV_per_atom": 35, "magnetic_order": "ferromagnetic"}, "notes_on_the_results": {"notes": ["With 2% less and more volume (steps of 0.02 in ln V), and the shape and atoms relaxed, in the same magnetic order, the pressure changes by +0.87 and −0.74 GPa, which is a bulk modulus of 40.1 GPa. Each 1% of volume changes a by 0.19% and c by 0.61%.", "The integral of the spin density's size, which is 1.22 μB per atom, changes by −0.81% when squeezed and by +0.76% when stretched, so d ln m/d ln V is 0.39. The net moment changes by 0.000 and +0.003 μB per formula unit."]}, "run_times": {"this_property": ["r²SCAN+rVV10 relaxation in a fixed cell, 7 runs (12 atoms, 7×7×7 k-mesh, spin-polarised): from 19 s (1 step) to 42 s (3 steps) on 16 vCPUs (AMD EPYC), summing to 3.3 min."]}}